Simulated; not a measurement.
{"formula": "Mg2RhGa8", "space_group": "P4/mmm", "property": "relaxed structure and formation energy", "method": {"name": "r²SCAN", "program": "dft", "known_error": "On alloys and other crystals with few anions or none in our tests, it missed measured formation enthalpies by 0.05 eV per atom and volumes by 1.5% on average. Its competing phases and elements may have used any of our builds. Put on one zero, their energies agreed within 0.13 meV per atom in nine of ten, but about one magnetic run in fifty ended in another state."}, "notes": ["A learned potential took the relaxation's first steps, and DFT finished it. No distortion of lower symmetry was looked for, except any that an order of spins or orbitals brings, so the crystal may be unstable against one.", "The hull is built from a list of measured and predicted phases of these elements, in the same method. Most of those were relaxed by a learned potential and then loosely by DFT, which in a few left the potential's cell as it was.", "In our tests the cohesive energies of 22 transition metals missed by 0.4 eV per atom on average, and a compound carries its elements' errors in proportion.", "The states at the Fermi level are averaged over about 0.1 eV.", "A label such as Ga1 counts that element's sites, in the structure's order.", "The formation energy is relative to hcp Mg, fcc Rh and α-Ga.", "Our list of phases has no other structure of this formula, so none was compared."], "structure": {"cell": {"a": 4.148, "c": 11.074}, "sites": [["Mg", "2g", 0, 0, 0.3124], ["Rh", "1a", 0, 0, 0], ["Ga", "2e", 0, 0.5, 0.5], ["Ga", "2h", 0.5, 0.5, 0.305], ["Ga", "4i", 0, 0.5, 0.1292]], "relaxed_in": "r²SCAN", "before_relaxation": {"source": "a calculated one from the Alexandria database", "space_group": "P4/mmm", "cell": {"a": 4.283, "c": 10.862}, "sites": [["Mg", "2g", 0, 0, 0.3116], ["Rh", "1a", 0, 0, 0], ["Ga", "2e", 0, 0.5, 0.5], ["Ga", "2h", 0.5, 0.5, 0.3123], ["Ga", "4i", 0, 0.5, 0.1278]]}}, "values": {"formation_energy_eV_per_atom": -0.176, "energy_above_hull_meV_per_atom": 83, "cohesive_energy_eV_per_atom": 3.05, "band_gap_eV": 0.0, "states_at_fermi_level_per_eV_per_atom": 0.35, "unenhanced_sommerfeld_coefficient_mJ_per_K2_per_mol_of_atoms": 0.82, "density_g_per_cm3": 6.18, "volume_Å3_per_atom": 17.33, "magnetic_order": "none", "dimensions_of_bonding": 3, "is_polar": false, "nearest_neighbours_Å": {"Rh–Ga": 2.52, "Ga–Ga": 2.85, "Mg–Ga": 2.9}, "neighbours": {"Mg": "12 Ga (4 at 2.90, 4 at 2.93 and 4 at 2.94 Å) [cuboctahedron]", "Rh": "8 Ga at 2.52 Å [cube]", "Ga1": "8 Ga (4 at 2.93 and 4 at 2.99 Å) and 4 Mg at 2.94 Å [cuboctahedron]", "Ga2": "8 Ga (4 at 2.85 and 4 at 2.99 Å) and 4 Mg at 2.93 Å [cuboctahedron]", "Ga3": "2 Rh at 2.52 Å (111° apart), 7 Ga (2 at 2.85, 1 at 2.86 and 4 at 2.93 Å) and 2 Mg at 2.90 Å"}, "shortest_distances_of_other_pairs_Å": {"Mg–Rh": 3.46}, "lowest_mixture_of_other_formulas": [{"formula": "Mg2Ga5", "space_group": "I4/mmm", "share_of_atoms": 0.441, "formation_energy_eV_per_atom": -0.137, "structure_is_from": "the Materials Project"}, {"formula": "Rh4Ga21", "space_group": "Cmce", "share_of_atoms": 0.336, "formation_energy_eV_per_atom": -0.308, "structure_is_from": "the Materials Project"}, {"formula": "Mg3Rh2Ga7", "space_group": "C2/c", "share_of_atoms": 0.223, "formation_energy_eV_per_atom": -0.427, "structure_is_by_analogy": true}], "energy_above_that_mixture_meV_per_atom": 83}, "notes_on_the_results": {"notes": ["No moments survive from a start with parallel spins."]}, "run_times": {"relaxation_and_ground_state": ["The learned potential PET-MAD, first guess at the structure, which DFT may not use (11 atoms): 17 s on 4 vCPUs (AMD EPYC).", "r²SCAN single point, 4 runs (11 atoms): from 8 s (196 k-points, light settings) to 18 s (432 k-points) on 4 vCPUs (AMD EPYC), summing to 53 s.", "r²SCAN relaxation (11 atoms, 196 k-points, 7 steps): 13 s on 16 vCPUs (AMD EPYC).", "r²SCAN single point with band energies (11 atoms, 256 k-points, bands at 115 k-points): 14 s on 16 vCPUs (AMD EPYC).", "Together these used 12 vCPU-minutes."]}}